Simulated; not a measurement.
{"formula": "Na2Ni3Cl8", "space_group": "R-3m", "property": "Bader charges", "method": {"name": "r²SCAN+U (U = 2.4 eV on Ni), with Bader's analysis of the density", "program": "our DFT code", "known_error": "In our tests on over 100 crystals, our DFT code's and VASP's mean charges of an element differed by 0.01 e in the median, and by about 0.3 e at most, in perchlorates, where our DFT code's match a calculation with all the electrons."}, "notes": ["Sites are numbered by element in the order of the structure's list, and are given only where an element's atoms differ by 0.05 e or more.", "A Bader charge is not an oxidation state: in a salt it's usually smaller, and in an alloy it also counts how the atoms share the space.", "Our own script averages the atoms' charges, and gives any maximum of the density on a bond between two like atoms of a non-metal or metalloid to those atoms.", "The remaining notes are on the crystal's structure and ground state.", "In our tests on five chlorides and bromides, the gap in r²SCAN with a U was up to 1.5 eV too narrow.", "r²SCAN+U can choose the wrong magnetic order, or give one to a crystal that really has none."], "caution": "The crystal's structure or ground state is in some doubt; see the notes after the results.", "structure": {"cell": {"a": 7.116, "c": 19.34}, "sites": [["Na", "6c", 0, 0, 0.3402], ["Ni", "9d", 0.5, 0, 0.5], ["Cl", "6c", 0, 0, 0.0981], ["Cl", "18h", 0.1587, 0.8413, 0.2362]], "relaxed_in": "r²SCAN+U (U = 2.4 eV on Ni)", "starting_structure": "a calculated one, made by putting other elements into a structure from the Materials Project or the Crystallography Open Database and relaxing it with the learned potential PET-OMat"}, "values": {"mean_charges_e": {"Na": 0.89, "Ni": 1.19, "Cl": -0.67}, "charges_of_unlike_sites_e": {"Cl1": -0.61, "Cl2": -0.69}, "mean_basin_volumes_Å3": {"Na": 9.5, "Ni": 10.3, "Cl": 28.2}}, "ground_state": {"method": "r²SCAN+U", "program": "our DFT code", "energy_above_hull_meV_per_atom": 20, "magnetic_order": "antiferromagnetic", "kind_of_order_is_decided_in_this_method": false}, "notes_on_the_results": {"notes": ["The basins leave out 3% of the cell, where the density is under 0.001 electrons per bohr³.", "The remaining notes are on the crystal's structure and ground state.", "The magnetic order is undecided, since the lowest states are too close to rank with confidence.", "The gap depends on the order: in r²SCAN+U and on the same k-points, another state, with a net moment of 6.0 μB per formula unit, has a gap that is 0.08 eV narrower."]}, "run_times": {"this_property": ["Our DFT code, r²SCAN+U single point with Bader charges (26 atoms, 81 k-points, spin-polarised): 37 s on 16 vCPUs (Intel Xeon)."]}}